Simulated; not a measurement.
{"formula": "HfFe4Pt", "space_group": "F-43m", "property": "magnetic moments under pressure", "method": {"name": "r²SCAN, from cells of slightly less and more volume with the shape and atoms relaxed, at 0 K", "program": "dft", "known_error": "In our tests of r²SCAN on three strongly magnetic metals, the net moment's fall with pressure was within 12% of the measured one in two of them, but three times too small in YFe₂, and in 29 crystals whose d ln m/d ln V was 1 or more, another meta-GGA found no magnetic order in half, and typically differed by a factor of two in the rest."}, "notes": ["The values leave out spin–orbit coupling.", "The remaining notes are on the crystal's structure and ground state.", "r²SCAN puts the magnetic metals Cr, Fe and Co too low in energy beside many of their compounds, so one that has been made can seem unstable, most of all where that element is among its competing phases.", "r²SCAN can give a metal moments that are too large, or that the real one lacks, and can choose the wrong order."], "values": {"log_moment_slope_with_log_volume": 0.77, "hydrostatic_bulk_modulus_GPa": 180}, "structure": {"cell": {"a": 6.889}, "sites": [["Hf", "4a", 0, 0, 0], ["Fe", "16e", 0.6249, 0.6249, 0.6249], ["Pt", "4c", 0.25, 0.25, 0.25]], "relaxed_in": "r²SCAN", "starting_structure": "a calculated one from the Alexandria database"}, "ground_state": {"method": "r²SCAN", "program": "dft", "energy_above_hull_meV_per_atom": 107, "magnetic_order": "ferromagnetic"}, "notes_on_the_results": {"notes": ["With 2% less and more volume (steps of 0.02 in ln V), and the shape and atoms relaxed, in the same magnetic order, the pressure changes by +3.80 and −3.38 GPa, which is a bulk modulus of 180 GPa.", "The integral of the spin density's size, which is 2.04 μB per atom, changes by −1.49% when squeezed and by +1.58% when stretched, so d ln m/d ln V is 0.77. The net moment changes by −0.073 and +0.114 μB per formula unit."]}, "run_times": {"this_property": ["r²SCAN relaxation in a fixed cell, 3 runs (6 atoms, 10×10×10 k-mesh, spin-polarised): from 9 s (1 step) to 12 s (3 steps) on 16 vCPUs (AMD EPYC), summing to 33 s."]}}